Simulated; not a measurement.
{"formula": "CeNi5Sn", "space_group": "P6_3/mmc", "property": "Mössbauer parameters", "of": {"nucleus": "119Sn"}, "method": {"name": "r²SCAN", "program": "dft", "known_error": "In our tests its isomer shifts missed 27 measured ones by 0.12 mm/s on average, and its splittings were typically a quarter off, and too large for tin(II)."}, "notes": ["The parameters are for atoms at rest. Velocities are for the γ ray of 23.87 keV. The splitting has the sign of eQVzz, for the excited level's tabulated quadrupole moment Q of −132 mb (Stone, IAEA, INDC(NDS)-0833, 2021).", "The hyperfine field rests on the calculated magnetic order, leaves out its orbital and dipolar parts, and isn't given as a value. At Sb in Pd₂MnSb it was 15% too large (Phys. Rev. C 13, OSTI 7362589).", "The isomer shift is against CaSnO₃ or SnO₂, from the density at the nucleus by a straight line that is fitted to the measured shifts of 27 sites. How well it ranks similar crystals hasn't been tested.", "Spin–orbit coupling is left out, which can move the gradients at and beside Ce and Sn. In our tests it moved some heavy elements' by next to nothing, and Bi's in Bi₂Se₃ by over half.", "The gradients are those of the magnetic state, whose order, uneven filling of the orbitals or slight distortion can give a site a gradient or an asymmetry that the structure's symmetry forbids.", "The remaining notes are on the crystal's structure and ground state.", "r²SCAN leaves the 4f electron of trivalent Ce at the Fermi level, which can make an insulator a metal. A partly filled 4f shell has several states in r²SCAN, and a calculation can end in one that is up to 0.1 eV per atom above the lowest."], "caution": "The crystal's structure or ground state is in some doubt; see the notes after the results.", "structure": {"cell": {"a": 4.844, "c": 19.552}, "sites": [["Ce", "2a", 0, 0, 0], ["Ce", "2c", "1/3", "2/3", 0.25], ["Ni", "2b", 0, 0, 0.25], ["Ni", "2d", "1/3", "2/3", 0.75], ["Ni", "4f", "1/3", "2/3", 0.5431], ["Ni", "12k", 0.1663, 0.3326, 0.6462], ["Sn", "4f", "1/3", "2/3", 0.0878]], "relaxed_in": "r²SCAN", "starting_structure": "a measured one from the Crystallography Open Database"}, "values": {"sites": {"Sn": {"isomer_shift_mm_per_s": 1.58, "quadrupole_splitting_mm_per_s": 0.88, "Vzz_1e21_V_per_m2": -10.6, "asymmetry": 0.0, "Vzz_axis": "along c (towards a neighbouring Ni)", "contact_hyperfine_field_T": null}}}, "ground_state": {"method": "r²SCAN", "program": "dft", "energy_above_hull_meV_per_atom": 0, "magnetic_order": "antiferromagnetic"}, "notes_on_the_results": {"notes": ["At Sn the calculation gives a contact hyperfine field of size 1.2 T.", "By Löwdin's projections, Sn's valence shell holds 1.38 s and 3.02 p electrons, of which the p orbital along the axis of Vzz holds 1.05 electrons, and the two across it 0.99 each on average. These counts move charge from anions to cations, so they compare only between sites with like neighbours, and to about 0.03 electron. In our tests an imbalance of under 0.2 electron followed the gradient poorly. In a few test crystals an s electron was worth about +3.6 mm/s of shift, and a p electron −0.4.", "The remaining notes are on the crystal's structure and ground state.", "DFT often gives a metal weak moments that the real one lacks, so this one's may not be real."]}, "run_times": {"this_property": ["r²SCAN single point with electric field gradients, 2 runs (56 atoms, spin-polarised): 14 min (80 k-points) and 25 min (140 k-points) on 16 vCPUs (Intel Xeon).", "r²SCAN single point (56 atoms, 150 k-points, spin-polarised): 28 min on 16 vCPUs (Intel Xeon).", "Together these used 18 vCPU-hours."]}}